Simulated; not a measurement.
{"formula": "Ca4EuO(BO3)3", "space_group": "Cm", "property": "relaxed structure and formation energy", "method": {"name": "r²SCAN", "program": "dft", "known_error": "On oxides and halides in our tests, it missed measured formation enthalpies by 0.07 eV per atom and volumes by 1% on average. Its competing phases and elements may have used any of our builds. Put on one zero, their energies agreed within 0.13 meV per atom in nine of ten, but about one magnetic run in fifty ended in another state."}, "notes": ["The hull is built from a list of measured and predicted phases of these elements, in the same method. Most of those were relaxed by a learned potential and then loosely by DFT, which in a few left the potential's cell as it was.", "A label such as Ca1 counts that element's sites, in the structure's order.", "Our list of phases has no other structure of this formula, so none was compared.", "r²SCAN puts Eu's filled 4f levels too high, which narrows the gap of a compound of divalent Eu or closes it, and its volume can be 5% too small. It also binds trivalent Eu too weakly, by about 0.6 eV for each Eu atom beyond its usual error, in our test against measurement.", "Beside the open 4f shell of trivalent Ce, Eu or Yb, the gap in r²SCAN usually opens at the 4f levels, and was 4 to 8 times too narrow in our tests on five oxides.", "r²SCAN can choose the wrong magnetic order, or give one to a crystal that really has none."], "caution": "Some of these results are doubtful; see the notes after them.", "structure": {"cell": {"a": 8.057, "b": 16.033, "c": 3.567, "beta": 101.4}, "sites": [["Ca", "4b", 0, 0.113, 0], ["Ca", "4b", 0.1246, 0.3168, 0.3321], ["Eu", "2a", 0.3587, 0, 0.6734], ["B", "2a", 0.7336, 0, 0.3737], ["B", "4b", 0.3123, 0.194, 0.7569], ["O", "2a", 0.1841, 0, 0.0874], ["O", "2a", 0.5586, 0, 0.2772], ["O", "4b", 0.1552, 0.17, 0.5595], ["O", "4b", 0.3283, 0.2687, 0.9503], ["O", "4b", 0.32, 0.4255, 0.4212], ["O", "4b", 0.4523, 0.1442, 0.756]], "relaxed_in": "r²SCAN", "before_relaxation": {"source": "a calculated one from the Open Quantum Materials Database", "space_group": "Cm", "cell": {"a": 8.116, "b": 16.035, "c": 3.541, "beta": 101.07}, "sites": [["Ca", "4b", 0, 0.1139, 0], ["Ca", "4b", 0.1223, 0.3199, 0.3316], ["Eu", "2a", 0.3606, 0, 0.6774], ["B", "2a", 0.7375, 0, 0.3757], ["B", "4b", 0.3096, 0.1958, 0.7545], ["O", "2a", 0.1657, 0, 0.0855], ["O", "2a", 0.5656, 0, 0.2764], ["O", "4b", 0.1527, 0.1719, 0.5571], ["O", "4b", 0.321, 0.2708, 0.9498], ["O", "4b", 0.3229, 0.4249, 0.4247], ["O", "4b", 0.4494, 0.1474, 0.7522]]}}, "values": {"formation_energy_eV_per_atom": -3.135, "energy_above_hull_meV_per_atom": 0, "cohesive_energy_eV_per_atom": 6.33, "band_gap_eV": 0.61, "gap_is_direct": false, "least_direct_gap_eV": 0.63, "density_g_per_cm3": 3.71, "volume_Å3_per_atom": 12.55, "magnetic_order": "ferromagnetic", "kind_of_order_is_decided_in_this_method": false, "net_moment_μB_per_formula_unit": 6.0, "dimensions_of_bonding": 3, "is_polar": true, "nearest_neighbours_Å": {"B–O": 1.38, "Eu–O": 2.23, "Ca–O": 2.32}, "neighbours": {"Ca1": "6 O at 2.32 to 2.38 Å [CaO₆ octahedron, angles 80 to 100°]", "Ca2": "7 O at 2.33 to 2.85 Å [1 more O at 2.99 Å]", "Eu": "6 O at 2.23 to 2.43 Å [EuO₆ octahedron, angles 76 to 105°; 2 more O at 3.17 Å]", "B1 and B2": "3 O at 1.38 Å", "O1": "2 Eu at 2.23 and 2.28 Å and 2 Ca at 2.32 Å", "O2": "1 B at 1.38 Å and 2 Eu at 2.34 and 2.42 Å", "O3 and O5": "1 B at 1.38 Å and 3 Ca at 2.32 to 2.49 Å", "O4": "1 B at 1.38 Å and 4 Ca at 2.33 to 2.85 Å", "O6": "1 B at 1.38 Å, 2 Ca at 2.33 Å and 1 Eu at 2.43 Å"}, "shortest_distances_of_other_pairs_Å": {"Ca–B": 2.75, "Ca–Ca": 3.55, "Eu–Eu": 3.57, "Ca–Eu": 3.78}, "lowest_mixture_of_other_formulas": [{"formula": "Ca3(BO3)2", "space_group": "R-3c", "share_of_atoms": 0.611, "formation_energy_eV_per_atom": -3.146, "structure_is_from": "the Materials Project"}, {"formula": "CaEuO(BO3)", "space_group": "Pnma", "share_of_atoms": 0.389, "formation_energy_eV_per_atom": -3.117, "structure_is_by_analogy": true}], "energy_above_that_mixture_meV_per_atom": 0}, "notes_on_the_results": {"notes": ["A learned potential took the relaxation's first steps, and DFT finished it. Its relaxation looked for no distortion of lower symmetry, except any that an order of spins or orbitals brings. A separate calculation of its harmonic phonons, in the same method, gave an imaginary mode. That may mean that the crystal would distort at 0 K, but in a metal or a magnet it can also be only an error of that calculation. These values are for the structure as given.", "Through its 6 O, Ca1 shares edges with 5 Ca, and corners with 2 Ca (Ca–O–Ca 103 to 123°), 2 Eu and 5 B. Through its 7 O, Ca2 shares edges with 5 Ca and 2 B, and corners with 5 Ca, 2 Eu and 3 B. Through its 6 O, Eu shares edges with 2 Eu, and corners with 8 Ca and 4 B. Through its 3 O, B1 shares corners with 6 Ca and 2 Eu. Through its 3 O, B2 shares edges with 2 Ca, and corners with 5 Ca and 1 Eu.", "The formation energy is relative to fcc Ca, distorted bcc Eu (antiferromagnetic in r²SCAN), α-rhombohedral B and O₂ molecules.", "The relaxed crystal is itself among the listed phases, one built by analogy with a form of Ca₄SmB₃O₁₀.", "Its Eu has a moment of about 6 μB, which marks it as trivalent, or nearly so. The real trivalent ion has no moment in its ground state, since its orbital moment, which is left out here, cancels its spin. r²SCAN also puts its one empty majority-spin 4f level at or just above the Fermi level, which closes any real gap or makes it far too narrow.", "The magnetic order is undecided, since the lowest states are too close to rank with confidence.", "The band gap is indirect, from the zone-boundary point k = (0.5, 0.5, 0) to the zone-boundary point k = (0, 1, 0.5). Both edges of the gap belong to the majority spin. The least direct gap within one spin lies at the zone-boundary point k = (0.5, 0.5, 0). Here k is in the reciprocal axes of the conventional cell."]}, "run_times": {"relaxation_and_ground_state": ["The learned potential PET-OMat, first guess at the structure, which DFT may not use (18 atoms): 10 s on 4 vCPUs (AMD EPYC).", "r²SCAN single point (18 atoms, 48 k-points, spin-polarised): 29 s on 4 vCPUs (AMD EPYC).", "r²SCAN single point, 11 runs (spin-polarised): from 9 s (18 atoms, 80 k-points, light settings) to 44 s (72 atoms, 20 k-points, light settings) on 16 vCPUs (AMD EPYC), summing to 4.2 min.", "r²SCAN relaxation (18 atoms, 81 k-points, spin-polarised, 6 steps): 28 s on 16 vCPUs (AMD EPYC).", "r²SCAN single point with band energies, 2 runs (18 atoms, 192 k-points, spin-polarised): 38 s (bands at 23 k-points) and 71 s (bands at 182 k-points) on 16 vCPUs (AMD EPYC).", "Together these used 1.8 vCPU-hours."]}}